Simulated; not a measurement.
{"formula": "SrO", "space_group": "P6_3/mmc", "property": "band gap", "method": {"name": "HSE06, without phonons or spin–orbit coupling, but for the values that name the coupling", "program": "dft", "known_error": "In our tests on four oxides of alkali or alkaline-earth metals to which it gave over 4 eV, HSE06 was 1.0 to 1.7 eV narrower than the measured band gap."}, "notes": ["In hindsight, the tests on four oxides probably overstate HSE06's error by about a fifth, since for Li₂O and CaO they set its indirect gap against a measured one that is probably direct. With its direct gaps for those two, HSE06 is about 0.8 to 1.35 eV too narrow."], "values": {"band_gap_eV": 4.7, "gap_type": "indirect", "valence_top_at": "Γ", "conduction_bottom_at": "M", "least_direct_gap_eV": 4.84, "least_direct_gap_at": "M", "band_gap_with_spin_orbit_eV": 4.69}, "measured": ["Measured on SrO (Fm-3m): band gap 5.7 eV.", "Measured on SrO (phase not stated): band gap 5.7 eV (indirect, approximate).", "Measured on SrO (Fm-3m): band gap 6.0 eV.", "Measured on SrO (phase not stated): smallest direct gap 5.79 eV (2 K, at X).", "Measured on SrO (NaCl type, Fm-3m): smallest direct gap 5.79 eV (single crystal, 2 K, direct gap at X point).", "Measured on SrO (Fm-3m): smallest direct gap 5.79 eV (at X, at an unstated temperature, by optical measurements, on a single crystal)."], "structure": {"cell": {"a": 3.609, "c": 48.526}, "sites": [["Sr", "2a", 0, 0, 0], ["Sr", "2c", "1/3", "2/3", 0.25], ["Sr", "4e", 0, 0, 0.1254], ["Sr", "4f", "1/3", "2/3", 0.0627], ["Sr", "4f", "1/3", "2/3", 0.6873], ["O", "4e", 0, 0, 0.2181], ["O", "4f", "1/3", "2/3", 0.1564], ["O", "4f", "1/3", "2/3", 0.5309], ["O", "4f", "1/3", "2/3", 0.5946]], "relaxed_in": "r²SCAN", "starting_structure": "a guess, made by putting other elements into another crystal's structure, and relaxing or resizing it with learned potentials"}, "ground_state": {"method": "r²SCAN", "program": "dft", "energy_above_hull_meV_per_atom": 37, "band_gap_eV": 3.7, "magnetic_order": "none"}, "notes_on_the_results": {"notes": ["The gap with spin–orbit coupling is HSE06's, less the 0.01 eV that the coupling takes from the gap in r²SCAN on this structure.", "The remaining notes are on the crystal's structure and ground state.", "The crystal's relaxation began in space group Cmcm with 32 atoms in the primitive cell, and ended within 0.03 Å of the higher symmetry of space group P6_3/mmc.", "The crystal lies 37 meV per atom above another structure of this formula, a measured one (COD 7200689) in space group Fm-3m."]}, "run_times": {"this_property": ["HSE06 single point with band energies (32 atoms, 25 k-points, bands at 5 k-points): 35 s on 32 vCPUs (AMD EPYC).", "r²SCAN+SOC single point with band energies (32 atoms, 49 k-points, with a search for the band edges over many further k-points): 78 s on 16 vCPUs (AMD EPYC).", "Together these used 39 vCPU-minutes.", "Of these, the runs added for a study of the band edges with spin–orbit coupling (methods run: r²SCAN+SOC) used 21 vCPU-minutes.", "A calculation may also rest on runs that weren't added for it."]}}